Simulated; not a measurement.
{"material": "amorphous Si₉₂B₈ oxynitride with 60% N", "nominal_atomic_percent": {"B": 3.19, "N": 36.07, "O": 24.05, "Si": 36.69}, "how_its_cells_were_made": "The learned potential PET-MAD-S 1.6 cooled 6 melts of about 100 atoms (starting temperature 3900 to 4400 K) at 110 to 120 K/ps, with its pressure corrected to DFT's, to 45% of their starting temperature, and then to 300 K in a few ps. VASP, in r²SCAN+rVV10 without spin, then relaxed each glass's atoms and volume at 0 K. Springs kept the hot anions from pairing. So fast a quench leaves more disorder than a real glass has, and the composition may really crystallise or unmix.", "cell": "Number 2 of 6. One cell's values scatter about the glass's.", "atoms_in_the_cell": {"B": 3, "N": 37, "O": 25, "Si": 38}, "structure": {"method": "A learned potential's quench, last relaxed in r²SCAN+rVV10 by our DFT code.", "cubic_cell_side_angstrom": 10.521, "positions_angstrom": {"B": [[0.47, 4.62, 0.44], [5.08, 9.44, 1.95], [5.36, 3.56, 3.59]], "N": [[6.75, 7.78, 5.38], [2.03, 1.13, 0.11], [10.18, 4.85, 1.62], [4.19, 6.52, 5.73], [5.8, 8.52, 2.88], [2.18, 9.32, 1.45], [1.38, 5.69, 0.04], [6.87, 0.55, 0.78], [4.38, 9.09, 6.74], [9.75, 5.07, 8.16], [9.68, 7.08, 6.22], [9.61, 0.76, 9.75], [3.58, 2.59, 8.69], [8.26, 3.09, 8.18], [6.44, 1.62, 8.78], [5.97, 4.73, 4.24], [0.19, 3.36, 10.15], [0.44, 9.9, 3.5], [0.08, 2.06, 7.69], [0.11, 7.35, 8.93], [4.49, 0.22, 2.05], [5.9, 10.5, 4.79], [6.04, 4.29, 9.61], [3.42, 6.78, 1.59], [2.8, 7.99, 9.38], [1.84, 8.02, 6.83], [6.02, 2.32, 3.2], [4.67, 2.53, 0.74], [8.28, 5.56, 0.06], [2.23, 1.46, 2.84], [8.5, 9.22, 4.42], [8.54, 6.51, 3.62], [0.26, 1.14, 5.08], [10.4, 4.1, 5.76], [3.94, 3.76, 3.85], [8.03, 2.87, 0.45], [4.79, 8.64, 0.82]], "O": [[6.64, 9.46, 8.99], [10.39, 7.68, 1.86], [1.26, 3.54, 3.79], [2.44, 3.99, 1.65], [4.4, 1.35, 6.45], [2.19, 2.63, 6.19], [10.37, 9.65, 7.48], [6.18, 7.11, 10.12], [2.33, 5.75, 7.94], [0.62, 6.13, 3.75], [8.03, 4.16, 2.79], [4.43, 4.0, 6.52], [3.79, 4.94, 10.2], [2.17, 5.35, 5.46], [2.91, 10.4, 4.88], [2.5, 10.51, 8.14], [6.92, 2.25, 5.88], [8.38, 0.54, 7.17], [8.03, 5.08, 5.7], [4.42, 0.13, 9.73], [9.92, 1.35, 1.5], [5.96, 5.83, 1.58], [8.18, 7.38, 8.57], [5.76, 7.13, 7.76], [8.32, 1.13, 3.91]], "Si": [[0.14, 8.06, 7.34], [4.49, 3.5, 9.93], [2.61, 3.13, 3.01], [9.43, 5.31, 6.51], [5.14, 7.24, 1.81], [7.62, 5.1, 4.08], [2.63, 6.48, 6.51], [9.97, 6.27, 2.64], [7.43, 1.84, 7.37], [5.56, 1.54, 1.7], [0.37, 1.66, 0.13], [6.06, 0.26, 9.73], [2.83, 5.35, 0.88], [6.7, 9.08, 4.25], [1.66, 6.64, 9.17], [9.53, 0.09, 4.3], [0.8, 8.91, 2.25], [9.89, 3.39, 8.59], [7.17, 3.06, 9.48], [8.63, 4.25, 1.26], [9.22, 6.33, 9.23], [5.32, 7.64, 6.31], [1.6, 0.53, 4.16], [3.12, 1.03, 9.28], [2.85, 0.5, 1.56], [6.79, 1.44, 4.46], [0.92, 4.82, 4.64], [0.56, 2.49, 6.12], [6.54, 5.62, 0.03], [6.68, 7.87, 8.82], [8.5, 1.22, 0.57], [2.96, 8.96, 7.83], [3.62, 2.68, 6.97], [4.5, 4.89, 5.15], [4.37, 10.46, 5.67], [3.2, 8.21, 0.52], [8.5, 7.6, 5.04], [9.78, 0.55, 8.04]]}}, "density": {"method": "The volume that VASP's r²SCAN+rVV10 gave after the learned potential's quench.", "known_error": "It was 4% from the measured density (root mean square) in 45 oxide glasses and dense films.", "g_per_cm3": 2.88}, "thermal_conductivity": {"method": "Calculated by the harmonic theory of Allen and Feldman, in r²SCAN+rVV10 without spin, by our plane-wave PAW DFT code. That relaxed the cell's atoms again at its volume, to 0.003 eV/Å, and found its force constants by perturbation theory, at 500 eV and Γ. They were interpolated to 4×4×4 wavevectors, with the long-ranged forces of the Born charges. A mode's diffusivity sums its couplings to the others by the heat flux, and we gave that sum's delta function a Gaussian's standard deviation of 1.8 meV, which is four spacings of the lower half of the modes. The modes have Bose–Einstein statistics, and the structure is frozen at every temperature. Anharmonicity, the long free paths of sound waves, any electrons' heat and a film's interfaces are left out.", "known_error": "It usually reads low, and it failed its check on films. For about 55 bulk oxide glasses at room temperature, it gave a median 0.8 of the measured value, and 0.65 to 1.1 for eight in ten. About a quarter of those were measured as diffusivities, which we multiplied by our own heat capacities. For 19 oxide and nitride films the median was 0.8 too, but that range was 0.5 to 1.6, and it predicted the changes between one laboratory's films no better than assuming none. In–Zn and In–Ga–Zn oxides read 0.45 to 0.75, and no oxide of Hf or Zr could be checked. Other temperatures are nearly unchecked, and the cold values can be much lower still, as Si₃N₄'s was at 100 K.", "cautions": ["Some of these results are doubtful; see the notes after them."], "at_300_k_w_per_m_k": 1.26, "along_x_y_and_z_at_300_k_w_per_m_k": [1.33, 1.32, 1.13], "by_temperature_w_per_m_k": {"100 K": 0.478, "150 K": 0.758, "200 K": 0.973, "250 K": 1.14, "300 K": 1.26, "400 K": 1.43, "500 K": 1.53, "600 K": 1.6}, "notes_on_the_results": {"cautions": ["In this cell, halving or doubling the Gaussian changes the value at 100 K by 13%."]}}, "dielectric_response": {"method": "Perturbation theory in r²SCAN+rVV10 by our DFT code, on a shifted 2×2×2 mesh, with the ions' part from the harmonic modes at Γ. One soft mode can dominate that part in a cell.", "known_error": "These weren't themselves checked against measurements. In 356 oxide cells both constants were a median 2% above those of a method in VASP, whose static constant erred by about 25% against measured oxides. That one was 1.6 to 1.8 times too high for five of nine films with much La or Zr, and only 0.4 to 0.6 of the four highest measured constants, those of Nb₂O₅, SrTa₂O₆, LaLuO₃ and a bismuth borate.", "electronic_dielectric_constant": 3.44, "static_dielectric_constant": 6.97, "mean_born_charges_e": {"B": 2.07, "N": -2.26, "O": -1.91, "Si": 3.3}}, "run_times": ["r²SCAN+rVV10 relaxation, perturbation theory with a field and Allen–Feldman sums in our DFT code (103 atoms): 321 s on 16 vCPUs (AMD EPYC)."]}